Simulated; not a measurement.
{"formula": "Ta5S8", "space_group": "P312", "property": "band gap", "method": {"name": "HSE06, without phonons or spin–orbit coupling", "program": "dft", "known_error": "In our tests HSE06 left no gap in two magnets that are measured to have one of about 1 eV or more."}, "notes": ["The calculation keeps the crystal's symmetry, so it could miss a gap that needs orbitals or charges to order, or atoms to pair.", "Spin–orbit coupling, which is left out, can open a gap in a partly filled 4d or 5d shell.", "The remaining notes are on the crystal's structure and ground state.", "The magnetic orders were compared without spin–orbit coupling, which is strong on Ta, and can change which is lowest.", "r²SCAN+rVV10 can give a metal moments that are too large, or that the real one lacks, and can choose the wrong order."], "caution": "The crystal's structure or ground state is in some doubt; see the notes after the results.", "structure": {"cell": {"a": 5.735, "c": 24.862}, "sites": [["Ta", "1a", 0, 0, 0], ["Ta", "2g", 0, 0, 0.1275], ["Ta", "2g", 0, 0, 0.3789], ["Ta", "2h", "1/3", "2/3", 0.1255], ["Ta", "2h", "1/3", "2/3", 0.2538], ["Ta", "2h", "1/3", "2/3", 0.3802], ["Ta", "2i", "2/3", "1/3", 0.1264], ["Ta", "2i", "2/3", "1/3", 0.3789], ["S", "6l", 0.3334, 0.0019, 0.5586], ["S", "6l", 0.3333, -0.0006, 0.6851], ["S", "6l", 0.335, 0.0024, 0.1901], ["S", "6l", 0.3349, 0.001, 0.063]], "relaxed_in": "r²SCAN+rVV10", "starting_structure": "a guess, made by putting other elements into another crystal's structure, and relaxing or resizing it with learned potentials"}, "values": {"band_gap_eV": 0.0}, "ground_state": {"method": "r²SCAN+rVV10", "program": "dft", "energy_above_hull_meV_per_atom": 20, "band_gap_eV": 0.0, "band_gap_with_spin_orbit_eV": 0.0, "magnetic_order": "antiferromagnetic", "kind_of_order_is_decided_in_this_method": false}, "notes_on_the_results": {"notes": ["The remaining notes are on the crystal's structure and ground state.", "The crystal lies 20 meV per atom above another structure of this formula, one built by analogy with a form of Nb₄VS₈, in space group P6_3/mmc.", "The magnetic order is undecided, since the lowest states are too close to rank with confidence."]}, "run_times": {"this_property": ["HSE06 single point with band energies, 2 runs (78 atoms, 9 k-points, bands at 3 k-points, spin-polarised): 7.9 to 11 min each on 32 vCPUs (Intel Xeon).", "PBEsol+U single point, 5 runs (78 atoms, 9 k-points, spin-polarised): 29 to 53 s each on 16 vCPUs (Intel Xeon), summing to 3.1 min.", "PBEsol+U search for the lowest filling of the orbitals (78 atoms, 9 k-points, spin-polarised, light settings): 76 s on 16 vCPUs (Intel Xeon).", "Together these used 11 vCPU-hours."]}}